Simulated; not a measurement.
{"formula": "CaNiH3BP2O10", "space_group": "C2/c", "property": "band gap and magnetic moments under pressure", "method": {"name": "r²SCAN+U (U = 2.4 eV on Ni), from cells of slightly less and more volume with the shape and atoms relaxed, at 0 K", "program": "dft", "known_error": "In our tests of r²SCAN on nine mostly stiff crystals without moments, the gap's dE/d ln V was on average 1.0 eV from the measured one and its dE/dP 7 meV per GPa, though a soft crystal's error per GPa can be many times that, and those tests say nothing of a magnet's slopes."}, "notes": ["The remaining notes are on the crystal's structure and ground state.", "In our tests on oxides of divalent Mn or Ni, the gap in r²SCAN with a U was mostly too narrow, by up to 1.8 eV.", "r²SCAN+U can choose the wrong magnetic order, or give one to a crystal that really has none."], "values": {"gap_slope_with_pressure_meV_per_GPa": 33.4, "gap_slope_with_log_volume_eV": -2.65, "least_direct_gap_slope_with_log_volume_eV": -2.71, "log_moment_slope_with_log_volume": -0.01, "hydrostatic_bulk_modulus_GPa": 79.4}, "structure": {"cell": {"a": 10.275, "b": 8.308, "c": 9.156, "beta": 116.02}, "sites": [["Ca", "4e", 0, 0.1262, 0.25], ["Ni", "4c", 0.25, 0.25, 0], ["H", "4d", 0.25, 0.25, 0.5], ["H", "8f", 0.0149, 0.3253, 0.5828], ["B", "4e", 0, 0.5254, 0.25], ["P", "8f", 0.2168, 0.0664, 0.673], ["O", "8f", 0.0589, 0.3831, 0.8998], ["O", "8f", 0.1153, 0.4124, 0.2558], ["O", "8f", 0.1573, 0.1902, 0.5291], ["O", "8f", 0.1625, 0.1039, 0.7985], ["O", "8f", 0.1645, 0.1032, 0.1134]], "relaxed_in": "r²SCAN+U (U = 2.4 eV on Ni)", "starting_structure": "a measured one from the Crystallography Open Database"}, "ground_state": {"method": "r²SCAN+U", "program": "dft", "energy_above_hull_meV_per_atom": 0, "band_gap_eV": 5.08, "magnetic_order": "antiferromagnetic"}, "notes_on_the_results": {"notes": ["With 2% less and more volume (steps of 0.02 in ln V), and the shape and atoms relaxed, in the same magnetic order, the pressure changes by +1.68 and −1.50 GPa, which is a bulk modulus of 79.4 GPa. Each 1% of volume changes a by 0.30%, b by 0.47% and c by 0.18%, and the angles too.", "The r²SCAN+U gap changes by +50 meV when squeezed and by −57 meV when stretched, so dE/d ln V is −2.65 eV and dE/dP is 33.4 meV per GPa.", "The least direct gap changes by +51 meV when squeezed and by −57 meV when stretched, so its dE/d ln V is −2.71 eV and its dE/dP is 34.2 meV per GPa.", "The integral of the spin density's size, which is 0.11 μB per atom, changes by +0.03% when squeezed and by −0.03% when stretched, so d ln m/d ln V is −0.01."]}, "run_times": {"this_property": ["r²SCAN+U relaxation in a fixed cell, 9 runs (36 atoms, 128 k-points, spin-polarised): from 2.3 min (5 steps) to 4.9 min (6 steps) on 16 vCPUs (Intel Xeon), summing to 30 min.", "r²SCAN+U single point with band energies, 3 runs (36 atoms, 128 k-points, bands at 70 k-points, spin-polarised): 1.7 to 1.8 min each on 16 vCPUs (Intel Xeon), summing to 5.2 min.", "Together these used 9.5 vCPU-hours."]}}